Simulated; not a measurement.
{"formula": "Rb2AgF6", "space_group": "C2/m", "property": "effective masses", "method": {"name": "r²SCAN without spin–orbit coupling or phonons, as the bare bands' conductivity masses, averaged over each edge's carriers at 300 K", "program": "The DFT code and BoltzTraP2 26.3.1"}, "notes": ["A carrier's mass is the harmonic mean over directions.", "The distance to the next band is the least at one k-point, among the states within 0.1 eV of the edge.", "The moments are held in their order, which a real crystal may have lost at 300 K. Another order, even of nearly the same energy, can halve or double a heavy mass.", "Values are capped at 50 mₑ. A heavier mass is only rough, and the interpolation's noise can make it far too light.", "The remaining notes are on the crystal's structure and ground state.", "r²SCAN can choose the wrong magnetic order, or give one to a crystal that really has none."], "caution": "Some of these results are doubtful; see the notes after them.", "structure": {"cell": {"a": 10.555, "b": 5.853, "c": 4.801, "beta": 90.04}, "sites": [["Rb", "4i", 0.3285, 0, 0.7148], ["Ag", "2a", 0, 0, 0], ["F", "4i", 0.1721, 0, 0.2212], ["F", "8j", 0.0737, 0.2379, 0.7748]], "relaxed_in": "r²SCAN", "starting_structure": "a calculated one from the Alexandria database"}, "values": {"electron_mass_mₑ": 6.7, "electron_masses_by_direction_mₑ": {"along b": 2.6, "along a": 14, "along c": "over 50"}, "electron_density_of_states_mass_mₑ": 9.8, "effective_density_of_conduction_states_at_300_K_per_cm3": 7.7e+20, "distance_to_the_next_conduction_band_of_its_spin_eV": 0.31, "hole_mass_mₑ": 47, "hole_masses_by_direction_mₑ": {"along b": 18, "at 6° from the normal to the bc plane": "over 50", "at 6° from c": "over 50"}, "hole_density_of_states_mass_mₑ": 19, "effective_density_of_valence_states_at_300_K_per_cm3": 2e+21, "distance_to_the_next_valence_band_of_its_spin_eV": 0.95}, "ground_state": {"method": "r²SCAN", "program": "dft", "energy_above_hull_meV_per_atom": 0, "magnetic_order": "antiferromagnetic"}, "notes_on_the_results": {"notes": ["Electrons: 2.64 mₑ along b, 14.5 along a and 340 along c, with a harmonic mean of 6.65. Their density-of-states mass, with all bands and valleys, is 9.78 mₑ. At the edge's own wavevector, the next band of its spin lies 0.35 eV higher. Among the states within 0.1 eV of the edge, that vertical distance falls to about 0.31 eV.", "Holes: 17.9 mₑ along b, 190 at 6° from the normal to the bc plane and 450 at 6° from c, with a harmonic mean of 47.5. Their density-of-states mass, with all bands and valleys, is 18.6 mₑ. At the edge's own wavevector, the next band of its spin lies 1.01 eV lower. Among the states within 0.1 eV of the edge, that vertical distance falls to about 0.95 eV.", "The gap of these bands, 0.69 eV, is well under HSE06's, 2.17, so their edges may be other states than the real ones, or have other shapes.", "The magnetic cell is twice as large as the crystal's primitive cell. That folds the bands, so the next band can be the same one, brought from another wavevector.", "The remaining notes are on the crystal's structure and ground state.", "Without a U, the gap in r²SCAN of a compound with moments on an open d shell can be several times too narrow."], "on_the_method": {"known_error": "We have no test on magnets or on bands as narrow as its electrons' and holes', whose masses depend strongly on the functional, and whose real carriers often hop as small polarons."}}, "run_times": {"this_property": ["r²SCAN single point with band energies, 5 runs (18 atoms, 128 k-points, spin-polarised): from 16 s (bands at 1 k-point) to 56 s (bands at 320 k-points) on 16 vCPUs (Intel Xeon), summing to 3.1 min.", "BoltzTraP2, band interpolation and Boltzmann transport (18 atoms, 8 bands, 286 irreducible k-points): 9 s on 4 vCPUs (AMD EPYC).", "Together these used 50 vCPU-minutes."]}}